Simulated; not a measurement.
{"formula": "Li2CuSb", "space_group": "F-43m", "property": "relaxed structure and formation energy", "method": {"name": "r²SCAN", "program": "dft", "known_error": "On compounds other than oxides and halides in our tests, it missed measured formation enthalpies by 0.06 eV per atom and volumes by 1.6% on average."}, "notes": ["A learned potential took the relaxation's first steps, and DFT finished it. No distortion of lower symmetry was looked for, except any that an order of spins or orbitals brings, so the crystal may be unstable against one.", "The values with spin–orbit coupling rest on a further run, with no atom moved. All the others leave it out.", "The hull is built from a list of measured and predicted phases of these elements, in the same method. Most of those were relaxed by a learned potential and then loosely by DFT, which in a few left the potential's cell as it was.", "In our tests the cohesive energies of 22 transition metals missed by 0.4 eV per atom on average, and a compound carries its elements' errors in proportion.", "A label such as Li1 counts that element's sites, in the structure's order.", "The formation energy is relative to bcc Li, fcc Cu and rhombohedral Sb.", "A real form can lie above another if it is made at high pressure or temperature. DFT can also misrank two forms, as r²SCAN puts rutile above anatase, and hcp Co above bcc.", "With spin–orbit coupling a gap in r²SCAN is usually too narrow, so it needn't be nearer the real one than the gap without."], "caution": "Some of these results are doubtful; see the notes after them.", "values": {"formation_energy_eV_per_atom": -0.476, "energy_above_hull_meV_per_atom": 33, "cohesive_energy_eV_per_atom": 2.87, "band_gap_eV": 0.76, "gap_is_direct": false, "least_direct_gap_eV": 1.44, "density_g_per_cm3": 5.3, "volume_Å3_per_atom": 15.61, "magnetic_order": "none", "formation_energy_with_spin_orbit_eV_per_atom": -0.474, "band_gap_with_spin_orbit_eV": 0.59, "least_direct_gap_with_spin_orbit_eV": 1.28, "dimensions_of_bonding": 3, "is_polar": false, "nearest_neighbours_Å": {"Cu–Sb": 2.73, "Li–Li": 2.73}, "neighbours": {"Li1": "4 Li at 2.73 Å, 4 Sb at 2.73 Å and 6 Cu at 3.15 Å", "Li2": "4 Li at 2.73 Å, 4 Cu at 2.73 Å and 6 Sb at 3.15 Å", "Cu": "4 Sb at 2.73 Å and 10 Li (4 at 2.73 and 6 at 3.15 Å)", "Sb": "4 Cu at 2.73 Å and 10 Li (4 at 2.73 and 6 at 3.15 Å)"}, "lowest_mixture_of_other_formulas": [{"formula": "Li3Cu2Sb2", "space_group": "P-4m2", "share_of_atoms": 0.583, "formation_energy_eV_per_atom": -0.448, "structure_is_from": "our own calculations"}, {"formula": "Li3Sb", "space_group": "P6_3/mmc", "share_of_atoms": 0.333, "formation_energy_eV_per_atom": -0.742, "structure_is_from": "the Materials Project"}, {"formula": "Cu", "share_of_atoms": 0.083}], "energy_above_that_mixture_meV_per_atom": 33}, "structure": {"cell": {"a": 6.297}, "sites": [["Li", "4a", 0, 0, 0], ["Li", "4c", 0.25, 0.25, 0.25], ["Cu", "4b", 0.5, 0.5, 0.5], ["Sb", "4d", 0.75, 0.75, 0.75]], "relaxed_in": "r²SCAN", "before_relaxation": {"source": "a calculated one from the Materials Project", "space_group": "F-43m", "cell": {"a": 6.292}, "sites": [["Li", "4a", 0, 0, 0], ["Li", "4c", 0.25, 0.25, 0.25], ["Cu", "4b", 0.5, 0.5, 0.5], ["Sb", "4d", 0.75, 0.75, 0.75]]}}, "notes_on_the_results": {"notes": ["Another structure of this formula, one built by analogy with a form of Li₂CuAs, in space group P6_3/mmc, lies 7 meV per atom below the crystal. That structure has a formation energy of −0.482 eV per atom and 18.0 Å³ per atom, and is listed with 8 atoms in its primitive cell. On its own mesh of k-points, that structure's gap is zero in r²SCAN.", "The relaxed crystal is itself among the listed phases, one from the Materials Project, and the Materials Project or the COD lists a sample in its space group.", "No moments survive from a start with parallel spins.", "The band gap is indirect, from Γ to X. The least direct gap lies at Γ.", "Without spin–orbit coupling, a narrow gap in r²SCAN of a compound of Sb, Te, Hg or Tl can be too wide as well as too narrow."]}, "run_times": {"relaxation_and_ground_state": ["r²SCAN single point, 4 runs (4 atoms): from 1 s (6×6×6 k-mesh) to 7 s (5×5×5 k-mesh, spin-polarised) on 4 vCPUs, summing to 14 s.", "r²SCAN relaxation (4 atoms, 7×7×7 k-mesh, 4 steps): 16 s on 4 vCPUs (Intel Xeon).", "r²SCAN single point with band energies, 4 runs (4 atoms, 7×7×7 k-mesh): from 3 s to 4 s (both of those: bands at 11 k-points) on 4 vCPUs, summing to 15 s.", "r²SCAN+SOC single point with band energies, 2 runs (4 atoms, 6×6×6 k-mesh): 13 s (bands at 8 k-points) and 19 s (with a search for the band edges) on 4 vCPUs (AMD EPYC).", "Together these used 5.1 vCPU-minutes."]}}